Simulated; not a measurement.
{"formula": "Li3FeSiO5", "space_group": "Pna2_1", "property": "orbital make-up of the electronic states", "method": {"name": "r²SCAN+U (U = 2.5 eV on Fe), with Löwdin's projections of the states", "program": "our DFT code", "known_error": "In our tests on eleven compounds of Cr to Ni, VASP's U, which acts on other orbitals than our DFT code's, gave the d states 1 to 9 points more of the valence edge, in one made the lowest empty state another band's, and moved the d states' centre up by up to 0.4 eV and the anion's p down by up to 0.6 in the five where those were compared, while another choice of orbitals often changes a share by 10 to 60% of itself."}, "notes": ["Our DFT code projects the states on free atoms' orbitals, made orthogonal by Löwdin's method, and our own script averages over energy, so counts and shares are approximate.", "A shell's centre is the mean energy of the middle 80% of its filled states, over all its element's atoms, and its marks are the means around their 10% and 90% points. Its count includes its share of the bonds, so a formally empty shell has one too.", "What a shell has below the lowest energy that is counted, as in the 2s bands of N, O and F, is left out, so its count can be short.", "Energies are from the valence-band top, and states are counted down to −12 eV. A shell may have gaps between its marks, so its centre is a mean and needn't be a level. Weight in a distant band can pull a mark far out, and the centre too.", "The U lowers the filled states of the shell that it acts on and raises the empty ones, so these figures depend on its size.", "The shares of the highest filled and the lowest empty state are means over any states that are degenerate with them. Those within 0.3 eV can differ, since a flatter band nearby can outweigh that state.", "The rest of the states lies in shells that aren't named, such as most elements' outer s, or in no orbital, as between the atoms. Most metals' empty p shells aren't projected on, so their neighbours' counts and shares take in part of that weight.", "The remaining notes are on the crystal's structure and ground state.", "In our tests on oxides, the gap in r²SCAN with a U missed measured ones by 0.5 eV on average, and was about as often too wide as too narrow.", "r²SCAN+U can choose the wrong magnetic order, or give one to a crystal that really has none."], "structure": {"cell": {"a": 5.401, "b": 15.581, "c": 4.884}, "sites": [["Li", "4a", 0.1628, 0.0919, 0], ["Li", "4a", 0.1646, 0.5061, 0.0041], ["Li", "4a", 0.1814, 0.6956, 0.002], ["Fe", "4a", 0.1636, 0.3023, 0.0008], ["Si", "4a", 0.1672, 0.9031, 0.005], ["O", "4a", 0.1166, 0.1018, 0.6046], ["O", "4a", 0.1668, 0.703, 0.5966], ["O", "4a", 0.1797, 0.8975, 0.6646], ["O", "4a", 0.1834, 0.4862, 0.6074], ["O", "4a", 0.1839, 0.3139, 0.6102]], "relaxed_in": "r²SCAN+U (U = 2.5 eV on Fe)", "starting_structure": "a calculated one from the Materials Project"}, "values": {"filled_shells": {"Fe 3d": {"electrons_per_atom": 5.7, "centre_eV": -4.99, "lower_mark_eV": -6.5, "upper_mark_eV": -1.2}, "Si 3p": {"electrons_per_atom": 0.9, "centre_eV": -3.5, "lower_mark_eV": -5.2, "upper_mark_eV": -1.6}, "O 2p": {"electrons_per_atom": 5.2, "centre_eV": -2.12, "lower_mark_eV": -4.9, "upper_mark_eV": -0.3}}, "shares_within_0.3_eV_of_the_valence_band_top_percent": {"O 2p": 95, "Fe 3d": 3, "the rest": 2}, "shares_within_0.3_eV_of_the_conduction_band_bottom_percent": {"Fe 3d": 87, "O 2p": 11, "the rest": 2}, "shares_of_the_highest_filled_state_percent": {"O 2p": 95, "Fe 3d": 3, "the rest": 2}, "shares_of_the_lowest_empty_state_percent": {"Fe 3d": 89, "O 2p": 9, "the rest": 2}}, "ground_state": {"method": "r²SCAN+U", "program": "our DFT code", "energy_above_hull_meV_per_atom": 4, "magnetic_order": "antiferromagnetic"}, "run_times": {"this_property": ["Our DFT code, r²SCAN+U single point with density of states (80 atoms, 45 k-points, 240-point k-mesh for the density of states, spin-polarised): 13 min on 16 vCPUs (Intel Xeon)."]}}